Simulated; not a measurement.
{"material": "amorphous As₃₀Ge₂₀Sb₂₀Te₃₀", "nominal_atomic_percent": {"As": 30.0, "Ge": 20.0, "Sb": 20.0, "Te": 30.0}, "how_its_cells_were_made": "A learned potential (a NEP) cooled 6 melts of about 100 atoms (starting temperature 1200 K) at 0.7 K/ps, under 0.3 GPa, and another, PET-MAD, annealed them. VASP, in r²SCAN+rVV10 without spin, then relaxed each glass's atoms and volume at 0 K. The melts were cooled under a load, which was chosen to bring six trial glasses near their measured densities. So fast a quench leaves more disorder than a real glass has, and the composition may really crystallise or unmix.", "cell": "Number 3 of 6. One cell's values scatter about the glass's.", "atoms_in_the_cell": {"As": 30, "Ge": 20, "Sb": 20, "Te": 30}, "structure": {"method": "A learned potential's quench, last relaxed in r²SCAN+rVV10 by our DFT code.", "cubic_cell_side_angstrom": 14.497, "positions_angstrom": {"As": [[10.14, 2.71, 8.21], [10.13, 6.34, 8.87], [7.4, 12.01, 1.16], [1.96, 5.97, 6.02], [1.13, 8.32, 6.17], [8.68, 7.81, 13.83], [11.7, 10.56, 9.68], [1.64, 6.32, 13.85], [11.56, 9.66, 0.57], [9.98, 9.38, 5.55], [7.34, 8.43, 6.62], [7.89, 9.64, 8.69], [10.2, 6.14, 0.48], [4.2, 5.05, 11.63], [2.15, 0.21, 10.09], [2.33, 4.69, 8.23], [10.14, 11.86, 5.04], [8.39, 4.82, 1.6], [0.12, 3.58, 7.98], [13.75, 1.32, 2.62], [4.05, 8.09, 9.06], [4.12, 6.61, 4.96], [11.86, 1.27, 9.17], [1.5, 11.07, 9.41], [0.91, 0.64, 13.74], [7.4, 6.89, 11.91], [9.12, 13.3, 9.42], [10.57, 9.28, 11.5], [1.39, 1.54, 6.27], [10.43, 11.89, 0.67]], "Ge": [[3.02, 13.72, 1.0], [2.57, 9.55, 7.79], [5.6, 11.73, 13.81], [8.36, 0.96, 8.45], [4.94, 4.77, 13.99], [5.22, 7.2, 7.08], [8.88, 7.99, 10.22], [12.37, 13.12, 14.17], [1.46, 2.98, 14.17], [13.16, 0.86, 0.31], [11.08, 12.86, 2.9], [14.04, 9.67, 10.12], [7.25, 6.98, 1.16], [10.32, 8.09, 2.03], [11.64, 1.82, 3.84], [10.78, 14.41, 10.87], [8.35, 6.17, 7.16], [5.74, 9.75, 9.87], [0.13, 0.67, 11.42], [11.41, 12.74, 7.05]], "Sb": [[13.44, 2.98, 10.47], [3.09, 12.56, 11.44], [14.1, 4.57, 0.84], [7.38, 13.8, 11.41], [3.18, 7.56, 11.87], [3.03, 9.07, 4.35], [6.76, 0.06, 1.03], [13.67, 13.4, 3.68], [0.67, 13.3, 8.24], [3.67, 2.49, 7.31], [12.93, 12.99, 11.53], [13.8, 7.61, 13.84], [5.8, 9.02, 12.44], [5.98, 11.6, 3.39], [7.59, 12.3, 5.8], [1.63, 4.45, 11.98], [11.92, 9.01, 7.48], [0.21, 7.06, 9.82], [13.3, 10.07, 2.56], [2.08, 2.32, 3.77]], "Te": [[2.45, 13.59, 6.06], [14.49, 12.18, 0.95], [7.55, 0.61, 5.97], [12.57, 6.45, 11.51], [3.7, 2.98, 0.99], [7.4, 3.8, 13.87], [4.35, 10.77, 6.33], [4.52, 3.39, 4.77], [12.0, 3.03, 14.04], [4.58, 0.02, 13.31], [13.41, 5.92, 7.56], [9.48, 0.77, 12.95], [4.72, 6.97, 0.93], [11.73, 7.83, 4.24], [6.45, 1.7, 10.07], [11.43, 4.38, 4.38], [6.23, 5.03, 8.18], [8.66, 10.99, 12.18], [9.72, 0.58, 2.59], [3.5, 11.06, 0.78], [4.95, 14.28, 3.2], [0.47, 4.65, 3.65], [8.69, 4.64, 5.02], [5.19, 12.33, 9.55], [0.74, 8.15, 2.15], [0.37, 9.94, 12.58], [12.55, 0.51, 5.96], [9.45, 4.22, 10.23], [13.48, 11.03, 6.36], [7.94, 8.64, 3.05]]}}, "density": {"method": "The volume that VASP's r²SCAN+rVV10 gave after the learned potential's quench.", "known_error": "It was about 4% under the measured density in 32 chalcogenide glasses and films.", "g_per_cm3": 5.43}, "thermal_conductivity": {"method": "Calculated by the harmonic theory of Allen and Feldman, in r²SCAN+rVV10 without spin, by our plane-wave PAW DFT code. That relaxed the cell's atoms again at its volume, to 0.003 eV/Å, and found its force constants by perturbation theory, at 300 eV and Γ. They were interpolated to 4×4×4 wavevectors, with the long-ranged forces of the Born charges. A mode's diffusivity sums its couplings to the others by the heat flux, and we gave that sum's delta function a Gaussian's standard deviation of 0.36 meV, which is four spacings of the lower half of the modes. The modes have Bose–Einstein statistics, and the structure is frozen at every temperature. Anharmonicity, the long free paths of sound waves, any electrons' heat and a film's interfaces are left out.", "known_error": "It usually reads low, and it failed its check on changes. For about 35 chalcogenide glasses and films at room temperature, it gave a median of about 0.75 of the measured value, and 0.6 to 1.15 for eight in ten. Most bulk selenides read about 0.7, as did Ge₂Sb₂Te₅, the best-measured film, while one laboratory's films and two Te-rich glasses mostly read high. It followed the changes among bulk Ge–Ga–Se glasses, but among like tellurides it did worse than assuming none. Other temperatures are unchecked, and many such glasses soften or crystallise below 600 K.", "at_300_k_w_per_m_k": 0.148, "along_x_y_and_z_at_300_k_w_per_m_k": [0.143, 0.149, 0.153], "by_temperature_w_per_m_k": {"100 K": 0.138, "150 K": 0.144, "200 K": 0.146, "250 K": 0.148, "300 K": 0.148, "400 K": 0.149, "500 K": 0.149, "600 K": 0.15}}, "dielectric_response": {"method": "Perturbation theory in r²SCAN+rVV10 by our DFT code, on one shifted k-point, with the ions' part from the harmonic modes at Γ. One soft mode can dominate that part in a cell.", "known_error": "These weren't checked against measurements, and defect levels in a quenched cell's gap can inflate them. In 99 chalcogenide cells the electronic constant was a median 6% above that of a method in VASP, and the static one 9%. In this cell, the program warned that the k-points may be too few for this response.", "electronic_dielectric_constant": 20.5, "static_dielectric_constant": 33.8, "mean_born_charges_e": {"As": -0.5, "Ge": 1.66, "Sb": 1.84, "Te": -1.83}}, "run_times": ["r²SCAN+rVV10 relaxation, perturbation theory with a field and Allen–Feldman sums in our DFT code (100 atoms): 1,223 s on 16 vCPUs (AMD EPYC)."]}